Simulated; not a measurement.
{"formula": "Ga2TeSe2", "space_group": "Cc", "property": "band gap under pressure", "method": {"name": "r²SCAN+rVV10, from cells of slightly less and more volume with the shape and atoms relaxed, at 0 K", "program": "dft", "known_error": "In our tests of r²SCAN on nine mostly stiff crystals without moments, the gap's dE/d ln V was on average 1.0 eV from the measured one and its dE/dP 7 meV per GPa, though a soft crystal's error per GPa can be many times that."}, "notes": ["The slopes leave out spin–orbit coupling, which can change them.", "The remaining notes are on the crystal's structure and ground state.", "The gap in r²SCAN+rVV10 is typically 20 to 30% too narrow, by our tests.", "With spin–orbit coupling a gap in r²SCAN+rVV10 is usually too narrow, so it needn't be nearer the real one than the gap without."], "caution": "The crystal's structure or ground state is in some doubt; see the notes after the results.", "structure": {"cell": {"a": 12.105, "b": 6.784, "c": 7.594, "beta": 120.13}, "sites": [["Ga", "4a", 0, 0.0674, 0], ["Ga", "4a", 0.1502, 0.4066, 0.4841], ["Te", "4a", 0.3552, 0.3719, 0.1041], ["Se", "4a", 0.022, 0.4149, 0.1091], ["Se", "4a", 0.1988, 0.0887, 0.6223]], "relaxed_in": "r²SCAN+rVV10", "starting_structure": "a calculated one from the Open Quantum Materials Database"}, "values": {"gap_slope_with_pressure_meV_per_GPa": 61.6, "gap_slope_with_log_volume_eV": -2.03, "least_direct_gap_slope_with_log_volume_eV": -2.03, "hydrostatic_bulk_modulus_GPa": 33.0}, "ground_state": {"method": "r²SCAN+rVV10", "program": "dft", "energy_above_hull_meV_per_atom": 29, "band_gap_eV": 1.43, "band_gap_with_spin_orbit_eV": 1.32, "magnetic_order": "none"}, "notes_on_the_results": {"notes": ["With 2% less and more volume (steps of 0.02 in ln V), and the shape and atoms relaxed, the pressure changes by +0.70 and −0.62 GPa, which is a bulk modulus of 33.0 GPa. Each 1% of volume changes a by 0.53%, b by 0.19% and c by 0.28%, and the angles too.", "The r²SCAN+rVV10 gap changes by +41 meV when squeezed and by −40 meV when stretched, so dE/d ln V is −2.03 eV and dE/dP is 61.6 meV per GPa.", "The gap stays direct, so the least direct gap has nearly the same slope.", "The remaining notes are on the crystal's structure and ground state.", "The crystal lies 29 meV per atom above another structure of this formula, one from the Materials Project in space group I4_1md."]}, "run_times": {"this_property": ["r²SCAN+rVV10 relaxation in a fixed cell, 9 runs (10 atoms, 144 k-points): from 9 s (1 step) to 55 s (5 steps) on 16 vCPUs, summing to 4.6 min.", "r²SCAN+rVV10 single point with band energies, 3 runs (10 atoms, 36 k-points, bands at 50 k-points): 7 to 10 s each on 16 vCPUs, summing to 26 s.", "Together these used 80 vCPU-minutes."]}}